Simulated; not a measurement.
{"formula": "BaNiSb2", "space_group": "Cmcm", "property": "relaxed structure and formation energy", "method": {"name": "r²SCAN+rVV10", "program": "dft", "known_error": "On compounds with a large volume per atom in our tests, it missed measured formation enthalpies by 0.06 eV per atom and volumes by 1.7% on average. Its competing phases and elements may have used one too. Put on one zero, their energies agreed within 0.13 meV per atom in nine of ten, but about one magnetic run in fifty ended in another state."}, "notes": ["A learned potential took the relaxation's first steps, and DFT finished it. No distortion of lower symmetry was looked for, except any that an order of spins or orbitals brings, so the crystal may be unstable against one.", "The values with spin–orbit coupling rest on a further run, with no atom moved. All the others leave it out.", "The hull is built from a list of measured and predicted phases of these elements, in the same method. Most of those were relaxed by a learned potential and then loosely by DFT, which in a few left the potential's cell as it was.", "In our tests the cohesive energies of 22 transition metals missed by 0.4 eV per atom on average, and a compound carries its elements' errors in proportion.", "The states at the Fermi level are averaged over about 0.1 eV.", "A label such as Sb1 counts that element's sites, in the structure's order.", "The formation energy is relative to bcc Ba, ferromagnetic fcc Ni and rhombohedral Sb.", "Our list of phases has no other structure of this formula, so none was compared."], "values": {"formation_energy_eV_per_atom": -0.741, "energy_above_hull_meV_per_atom": 7, "cohesive_energy_eV_per_atom": 3.92, "band_gap_eV": 0.0, "states_at_fermi_level_per_eV_per_atom": 0.35, "unenhanced_sommerfeld_coefficient_mJ_per_K2_per_mol_of_atoms": 0.82, "density_g_per_cm3": 7.04, "volume_Å3_per_atom": 25.92, "magnetic_order": "none", "formation_energy_with_spin_orbit_eV_per_atom": -0.742, "band_gap_with_spin_orbit_eV": 0.0, "states_at_fermi_level_with_spin_orbit_per_eV_per_atom": 0.35, "dimensions_of_bonding": 3, "is_polar": false, "nearest_neighbours_Å": {"Ni–Sb": 2.54, "Ba–Sb": 3.53}, "neighbours": {"Ba": "10 Sb (2 at 3.53, 6 at 3.54 and 2 at 3.69 Å) and 5 Ni (1 at 3.64 and 4 at 3.73 Å)", "Ni": "5 Sb (1 at 2.54, 2 at 2.61 and 2 at 2.64 Å) and 5 Ba (1 at 3.64 and 4 at 3.73 Å)", "Sb1": "1 Ni at 2.54 Å, 2 Sb at 2.98 Å and 6 Ba (4 at 3.54 and 2 at 3.69 Å)", "Sb2": "4 Ni (2 at 2.61 and 2 at 2.64 Å), 4 Sb at 3.40 Å and 4 Ba (2 at 3.53 and 2 at 3.54 Å)"}, "shortest_distances_of_other_pairs_Å": {"Ni–Ni": 4.0}, "lowest_mixture_of_other_formulas": [{"formula": "NiSb", "space_group": "P6_3/mmc", "share_of_atoms": 0.5, "formation_energy_eV_per_atom": -0.273, "structure_is_from": "the Materials Project"}, {"formula": "Ba5Sb4", "space_group": "Cmce", "share_of_atoms": 0.281, "formation_energy_eV_per_atom": -1.316, "structure_is_from": "the Materials Project"}, {"formula": "Ba3Sb4", "space_group": "Fdd2", "share_of_atoms": 0.219, "formation_energy_eV_per_atom": -1.104, "structure_is_by_analogy": true}], "energy_above_that_mixture_meV_per_atom": 7}, "structure": {"cell": {"a": 4.838, "b": 17.941, "c": 4.779}, "sites": [["Ba", "4c", 0, 0.1056, 0.25], ["Ni", "4c", 0, 0.3085, 0.25], ["Sb", "4c", 0, 0.4503, 0.25], ["Sb", "4c", 0, 0.7497, 0.25]], "relaxed_in": "r²SCAN+rVV10", "before_relaxation": {"source": "a calculated one from the Alexandria database", "space_group": "Cmcm", "cell": {"a": 4.891, "b": 18.192, "c": 4.837}, "sites": [["Ba", "4c", 0, 0.1055, 0.25], ["Ni", "4c", 0, 0.3091, 0.25], ["Sb", "4c", 0, 0.45, 0.25], ["Sb", "4c", 0, 0.7498, 0.25]]}}, "notes_on_the_results": {"notes": ["The relaxed crystal is itself among the listed phases, one built by analogy with a form of BaPdSb₂.", "No lower state came from starting with parallel or opposed spins."]}, "run_times": {"relaxation_and_ground_state": ["The learned potential PET-OMat, first guess at the structure, which DFT may not use (8 atoms): 8 s on 4 vCPUs (Intel Xeon).", "r²SCAN+rVV10 single point, 8 runs (8 atoms): from 14 s (168 k-points, light settings) to 40 s (168 k-points, spin-polarised, light settings) on 4 vCPUs (AMD EPYC), summing to 2.7 min.", "r²SCAN+rVV10 single point, 5 runs: from 9 s (8 atoms, 448 k-points) to 14 s (16 atoms, 80 k-points, spin-polarised, light settings) on 16 vCPUs (AMD EPYC), summing to 58 s.", "r²SCAN+rVV10 relaxation (8 atoms, 196 k-points, 6 steps): 13 s on 16 vCPUs (AMD EPYC).", "r²SCAN+rVV10 single point with band energies (8 atoms, 224 k-points, bands at 202 k-points): 15 s on 16 vCPUs (AMD EPYC).", "r²SCAN+rVV10 single point with density of states (8 atoms, 100 k-points, 800-point k-mesh for the density of states): 13 s on 16 vCPUs (AMD EPYC).", "r²SCAN+rVV10+SOC single point with density of states (8 atoms, 100 k-points, 800-point k-mesh for the density of states): 34 s on 16 vCPUs (AMD EPYC).", "Together these used 47 vCPU-minutes."]}}